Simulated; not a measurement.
{"what": "The passage of one W atom through monolayer 1T-HfSe₂ with two Se vacancies, one in each face and as close as they can be.", "series": ["Metals through monolayer 1T-HfSe₂ with two Se vacancies, one in each face and as close as they can be (the metal changes)", "W through openings in monolayer 1T-HfSe₂ (the opening changes)", "W through sheets with two chalcogen vacancies, one in each face and as close as they can be (the sheet changes)"], "method": "Plane-wave PAW DFT in our DFT code, with a smooth cutoff about 450 eV, Gaussian smearing of 0.01 eV, a dipole correction and a search for lower electronic states at each minimum and top. Structures, and every value that names no other method, are from r²SCAN+rVV10 on Γ alone, at its own lattice constant. The values of HSE06+rVV10, rev-vdW-DF2, RPBE are single points at those structures, and not their own minima or saddles. HSE06's rVV10 has our DFT code's own fitted damping. RPBE has no dispersion. Each value under energies includes the change that r²SCAN+rVV10 gave on a Γ-centred 3×3 k-mesh. The periodic cell is neutral, with one guest, and the sheet free-standing, with no substrate, metal film or field. Energies are static, with no zero-point or thermal terms, and with collinear spin and no spin–orbit coupling.", "search": "The learned potential PET-MAD-S 1.6 proposed the structures: it dropped the atom on up to ten spots of each face (or of one, where they're alike) and put it at 16 random places in the sheet, all within 3.5 Å of the defect's middle, and relaxed 15 ways through, of which 1 had its minima relaxed in DFT. The minima and tops given here were then relaxed in r²SCAN+rVV10, with every atom free and the cell fixed, the tops by a climbing elastic band. The atom was also dropped into the widest channel in r²SCAN+rVV10 itself. The path is the lowest over all those hops, which may be joined through copies by symmetry. Hops that looked far lower than the highest weren't climbed. No path was tried on which the atom stays behind in place of one of the sheet's, so a lower route may exist.", "lab_check": "The barriers are unchecked, as we found no measured one for a metal's passage through a known opening. Against related measurements, mostly on supported sheets or bulk crystals, r²SCAN+rVV10 missed two of our marks. Taking a top under the free atom's energy plus 0.3 eV as passable, it gave 4 of 5 reported outcomes (3 of them inferred with DFT's help), but not the only one that was blocked, Au at bilayer silica. For K on graphene it gave a binding 46% (0.46 eV) stronger, and a height just over 7% lower, than those on graphite, against marks of 25% and 7%. It met our marks on 6 bond lengths in graphene's holes (1.2% off on average; 4 are EXAFS fits of N-doped carbon powders) and on adatoms' sites and magnetism (5 of 6 right, but not Co's site).", "known_errors": "The search can miss a lower path or minimum. A second one, with other random starts and twice the effort, moved 5 of 58 random cases' barriers by over 0.1 eV: one down by 0.4 eV (53%), and four up by 8 to 14%. Another learned potential led DFT to a barrier over 0.1 eV lower in 2 of 27 (by 4 to 5%), and to such a deeper minimum in 1 of 28 (by 7% of its binding). Cells about twice as large moved 10 barriers by 0.05 eV on average (1.5% of their mean, but 45% of the smallest), and their binding energies by up to 7%, though the cases that depend most on the k-mesh weren't among them. In 4 cases VASP, on the same structures, differed by up to 0.02 eV in the barrier (at most 8%) and up to 0.13 eV in the binding energy (29% of that one).", "definitions": "A minimum counts if the guest has pulled none of the sheet's atoms from its place and lies within 4.3 Å of the defect's axis, or else only where no other was found. A landing is the lowest such one that an atom dropped from that side relaxed into, which can lie within the sheet, or at which the proposed paths stopped at over 2.1 Å from the middle on that side, if the way from there has the same top. A barrier is the path's top over that landing, so it leaves out the energy to get away again afterwards. The binding energy is the free atom's and the empty sheet's, less that of the deepest minimum that counts, which needn't lie on the path. A height is over the sheet's middle plane, as that lies about the atom. The solid metal is bcc W.", "doubts": ["Some of these results are doubtful; see the notes after them."], "empty_sheet": {"cell": "Hf16Se30", "unstrained_lattice_constant_A": 3.755, "faces_are_alike": true, "widest_straight_channel_radius_to_the_nuclei_A": 2.28, "cell_moment_muB": {"r²SCAN+rVV10": 2.0, "HSE06+rVV10": 2.0, "rev-vdW-DF2": 2.0, "RPBE": 2.0}, "about_the_moments": "On the finer k-mesh r²SCAN+rVV10 gives the cell 1.78 μB, so these moments, and the splitting of any levels, come partly from the coarser one.", "highest_filled_and_lowest_empty_level_from_the_upper_vacuum_eV": {"r²SCAN+rVV10": [-4.89, -4.8], "HSE06+rVV10": [-4.94, -4.68]}, "about": "This is the lowest form that was found from starts near the plain cut. One whose atoms have hopped to other sites could be lower.", "largest_move_as_the_opening_relaxed_A": 0.4}, "free_atom_moment_muB": {"r²SCAN+rVV10": 6.0, "HSE06+rVV10": 6.0, "rev-vdW-DF2": 6.0, "RPBE": 6.0}, "outcome": "In r²SCAN+rVV10 the cell's moment is 0 μB at the upper landing and 2 at the top, so the barrier assumes that the spin changes freely on the way. In its deepest minimum the guest has opened a bond of the sheet, and pushed one Se 1.7 Å from its site. That minimum still counts, as each atom keeps at least half of its bonds.", "energies": {"barrier_from_above_eV": {"r²SCAN+rVV10": 0.98, "HSE06+rVV10": 1.18, "rev-vdW-DF2": 1.13, "RPBE": 1.17}, "top_over_the_free_atom_eV": {"r²SCAN+rVV10": -4.13, "HSE06+rVV10": -4.06, "rev-vdW-DF2": -4.59, "RPBE": -3.45}, "deepest_minimum_over_the_solid_metal_eV": {"r²SCAN+rVV10": 3.25}, "top_over_the_solid_metal_eV": {"r²SCAN+rVV10": 4.23}, "deepest_minimum_over_an_adatom_on_the_perfect_sheet_eV": {"HSE06+rVV10": -1.2, "rev-vdW-DF2": -0.79, "RPBE": -0.78}, "top_over_an_adatom_on_the_perfect_sheet_eV": {"r²SCAN+rVV10": -0.11, "HSE06+rVV10": -0.01, "rev-vdW-DF2": 0.33, "RPBE": 0.39}}, "rates": {"about": "log₁₀ of the passages a second of an atom at the upper landing, by Arrhenius's law with an assumed, and not calculated, attempt frequency of 10¹³ per second. It leaves out getting away on the far side, and the atom's leaving by easier ways.", "at_100_C": {"r²SCAN+rVV10": -0.2, "HSE06+rVV10": -2.9, "rev-vdW-DF2": -2.3, "RPBE": -2.8, "spread_in_decades": 2.7}, "at_400_C": {"r²SCAN+rVV10": 5.7, "HSE06+rVV10": 4.2, "rev-vdW-DF2": 4.5, "RPBE": 4.2, "spread_in_decades": 1.5}}, "landing_from_above": {"height_A": 1.73, "nearest_neighbours_A": {"Hf": [2.58, 2.59, 3.06, 3.49], "Se": [2.63, 2.68, 2.68]}, "guest_hirshfeld_moment_muB": 0.0, "guest_bader_charge_e": -0.24, "sheet_bonds_opened": ["Hf–Se from 2.73 to 4.07 Å"], "sheet_bonds_made": ["Hf–Se from 4.73 to 2.69 Å"], "largest_move_of_a_sheet_atom_A": 1.68, "cell_moment_muB": {"r²SCAN+rVV10": 0.0, "HSE06+rVV10": 0.0, "rev-vdW-DF2": 0.0, "RPBE": 0.0}, "highest_filled_and_lowest_empty_level_from_the_upper_vacuum_eV": {"r²SCAN+rVV10": [-5.16, -4.72], "HSE06+rVV10": [-5.31, -4.59]}}, "top_of_the_path": {"height_A": -1.04, "nearest_neighbours_A": {"Hf": [2.47, 2.65, 2.95], "Se": [2.65]}, "guest_hirshfeld_moment_muB": 0.77, "guest_bader_charge_e": -0.51, "largest_move_of_a_sheet_atom_A": 0.62, "cell_moment_muB": {"r²SCAN+rVV10": 2.0, "HSE06+rVV10": 2.0, "rev-vdW-DF2": 2.0, "RPBE": 2.0}, "about_the_moments": "On the finer k-mesh r²SCAN+rVV10 gives the cell 1.78 μB, so these moments, and the splitting of any levels, come partly from the coarser one.", "highest_filled_and_lowest_empty_level_from_the_upper_vacuum_eV": {"r²SCAN+rVV10": [-4.99, -4.86], "HSE06+rVV10": [-5.02, -4.74]}, "energy_of_bending_the_sheet_alone_eV": 1.36}, "path": {"about": "From above to below, in r²SCAN+rVV10, without the finer mesh. Energies count from the landing from above, and the images' include the smearing's entropy.", "steps": [{"minimum_eV": 0.0, "height_A": 1.73, "nearest_neighbours_A": {"Hf": [2.58, 2.59, 3.06, 3.49], "Se": [2.63, 2.68, 2.68]}}, {"hop": "climbed", "top_eV": 0.61, "images_height_A": [1.73, 1.73, 1.73, 1.56, 1.42, 1.57], "images_eV": [0.0, 0.28, 0.61, 0.38, 0.25, 0.15], "images_cell_moment_muB": [0.0, 0.0, 0.0, 2.0, 0.0, 0.0]}, {"minimum_eV": 0.15, "height_A": 1.57, "nearest_neighbours_A": {"Se": [2.47, 2.47], "Hf": [2.74, 2.76, 2.76]}}, {"hop": "climbed", "top_eV": 1.18, "images_height_A": [1.57, 1.42, 1.06, 0.72, 0.55, 0.59, 0.74], "images_eV": [0.15, 0.26, 1.18, 0.88, 0.88, 0.9, 0.65], "images_cell_moment_muB": [0.0, 0.0, 0.0, 2.0, 2.0, 0.0, 0.0]}, {"minimum_eV": 0.65, "height_A": 0.74, "nearest_neighbours_A": {"Se": [2.5, 2.62], "Hf": [2.54, 2.77, 2.77]}}, {"hop": "climbed", "top_eV": 1.2, "images_height_A": [0.74, 0.58, 0.59, 0.09, -0.63, -1.04, -1.44, -1.44, -1.57], "images_eV": [0.65, 0.93, 0.89, 0.98, 0.88, 1.2, 0.4, 0.24, 0.15], "images_cell_moment_muB": [0.0, 0.0, 0.0, 0.0, 0.0, 2.0, 2.0, 0.0, 0.0], "its_dips_relaxed": [{"minimum_eV": 0.87, "height_A": -0.7, "nearest_neighbours_A": {"Hf": [2.47, 2.59, 2.98], "Se": [2.63, 2.71]}}]}, {"minimum_eV": 0.15, "height_A": -1.57, "nearest_neighbours_A": {"Se": [2.47, 2.47], "Hf": [2.74, 2.76, 2.76]}}, {"hop": "a copy of another by symmetry", "top_eV": 0.61, "images_height_A": [-1.57, -1.42, -1.56, -1.73, -1.73, -1.73], "images_eV": [0.15, 0.25, 0.38, 0.61, 0.28, 0.0], "images_cell_moment_muB": [0.0, 0.0, 2.0, 0.0, 0.0, 0.0]}, {"minimum_eV": 0.0, "height_A": -1.73, "nearest_neighbours_A": {"Hf": [2.58, 2.59, 3.06, 3.49], "Se": [2.63, 2.68, 2.68]}}], "crosses_this_far_from_the_axis_A": 0.2}, "structures": {"about": "Cartesian positions in Å, from r²SCAN+rVV10, of the guest and of 24 of the sheet's atoms about its way.", "cell": [[15.019, 0.0, 0.0], [-7.51, 13.007, 0.0], [0.0, 0.0, 17.0]], "empty": ["Hf -1.10 1.91 0.00", "Hf -2.87 4.96 0.00", "Se -0.92 3.84 1.60", "Se -2.86 2.72 -1.60", "Hf 2.87 -4.96 0.00", "Hf 1.10 -1.91 0.00", "Se 2.86 -2.72 1.60", "Se 0.92 -3.84 -1.60", "Hf 3.10 1.79 -0.24", "Se 4.64 0.57 1.47", "Se 2.68 -0.51 -1.49", "Hf 0.95 4.90 -0.06", "Se 2.81 3.73 1.47", "Se 0.90 2.58 -1.49", "Hf 4.72 -1.63 -0.06", "Se 4.85 2.80 -1.69", "Se -4.85 -2.80 1.69", "Hf -4.72 1.63 0.06", "Se -2.68 0.51 1.49", "Se -4.64 -0.57 -1.47", "Hf -0.95 -4.90 0.06", "Hf -3.10 -1.79 0.24", "Se -0.90 -2.58 1.49", "Se -2.81 -3.73 -1.48"], "landing_from_above": ["W 0.72 1.65 1.27", "Hf -0.62 2.18 -0.87", "Hf -2.86 4.87 -0.16", "Se -0.98 3.72 1.30", "Se -3.03 2.79 -1.84", "Hf 2.75 -4.81 0.08", "Hf 0.96 -1.27 0.41", "Se 2.84 -2.59 1.73", "Se 0.80 -3.60 -1.20", "Hf 2.65 1.61 -0.45", "Se 4.55 0.59 1.44", "Se 2.66 -0.75 -1.59", "Hf 0.98 4.82 -0.16", "Se 2.62 3.51 1.53", "Se 1.29 3.09 -2.31", "Hf 4.63 -1.61 0.03", "Se 4.80 2.84 -1.65", "Se -4.85 -2.77 1.85", "Hf -4.95 1.79 -0.29", "Se -1.33 0.15 0.57", "Se -4.44 -0.63 -1.25", "Hf -0.92 -4.91 0.36", "Hf -2.92 -1.96 0.45", "Se -0.91 -2.81 1.94", "Se -2.80 -3.81 -1.24"], "top_of_the_path": ["W -0.23 -0.30 -0.99", "Hf -0.99 2.12 -0.22", "Hf -2.86 5.02 0.01", "Se -0.88 3.95 1.55", "Se -2.92 2.88 -1.72", "Hf 2.78 -4.89 0.22", "Hf 0.81 -1.99 0.49", "Se 2.98 -2.77 1.84", "Se 0.90 -3.87 -1.34", "Hf 2.90 1.76 -0.30", "Se 4.52 0.61 1.44", "Se 2.38 -0.61 -1.39", "Hf 0.96 5.03 -0.14", "Se 2.71 3.70 1.42", "Se 0.97 2.82 -1.77", "Hf 4.61 -1.64 0.04", "Se 4.77 2.72 -1.69", "Se -4.68 -2.70 1.50", "Hf -4.59 1.57 -0.12", "Se -2.51 0.59 1.28", "Se -4.55 -0.60 -1.61", "Hf -0.95 -5.02 0.19", "Hf -2.60 -1.74 0.01", "Se -1.14 -2.97 1.90", "Se -2.67 -3.85 -1.54"]}, "notes_on_the_results": {"doubts": ["The finer k-mesh moved r²SCAN+rVV10's barrier from 1.20 to 0.98 eV, so it probably depends on the cell's size too."]}, "run_times": ["relaxation with r²SCAN+rVV10 in our DFT code (3 atoms): 8 s on 8 vCPUs (AMD EPYC).", "starting structures, relaxed by the learned potential PET-MAD-S 1.6 (46 atoms): 51 s on 4 vCPUs (AMD EPYC).", "r²SCAN+rVV10 relaxations in our DFT code, with searches for lower electronic states, 24 runs (46 to 47 atoms): 120 to 2,938 s each on 16 vCPUs (AMD EPYC, Intel Xeon).", "a search for resting places and paths, by the learned potential PET-MAD-S 1.6 (47 atoms): 536 s on 8 vCPUs (AMD EPYC).", "r²SCAN+rVV10 climbing elastic band in our DFT code, with a search for lower electronic states at its top, 3 runs (47 atoms): 1,660 to 2,129 s each on 16 vCPUs (AMD EPYC, Intel Xeon).", "single points in our DFT code, with searches for lower electronic states, by r²SCAN+rVV10, rev-vdW-DF2, RPBE, 4 runs (1 to 47 atoms): 36 to 1,989 s each on 16 vCPUs (AMD EPYC, Intel Xeon).", "HSE06+rVV10 single point in our DFT code, started from r²SCAN+rVV10's, with searches for lower electronic states, 4 runs (1 to 47 atoms): 16 to 49 s each on one H200.", "single points in our DFT code, with searches for lower electronic states, by r²SCAN+rVV10 (46 atoms): 365 s on 16 vCPUs (AMD EPYC).", "r²SCAN+rVV10 relaxation of the solid metal in our DFT code (1 atoms): 9 s on 8 vCPUs (AMD EPYC)."]}